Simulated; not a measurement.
{"formula": "Cd2Re2O7", "space_group": "I-4m2", "property": "sound speeds, the Debye temperature, and rough estimates of the thermal conductivity", "method": {"name": "Christoffel's equation for sound, starting from the crystal as relaxed in revPBE+D3", "program": "dft", "run_in": "revPBE+D3", "by_quantity": ["Debye temperature, longitudinal speed of sound, transverse speed of sound: revPBE+D3, from the elastic constants"], "in_general": "The elastic constants, from strained cells in the ground state's own method, give the speeds and the Debye temperature. Cahill's model gives the conductivity of a glass, and Slack's formula a rough one for the crystal, with no scattering calculated and the anharmonicity guessed from Poisson's ratio. In our test on 51 measured crystals, with r²SCAN's elastic constants, Slack's was typically off by a factor of 2.6, either way. The ground state's own program gives the stresses. Our own scripts fit the elastic constants to them, and apply the published formulas."}, "values": {"longitudinal_sound_speed_of_a_polycrystal_in_km/s": 5.49, "shear_sound_speed_of_a_polycrystal_in_km/s": 2.89, "Debye_mean_of_the_sound_speeds_in_km/s": 3.23, "highest_sound_speed_in_any_direction_in_km/s": 5.57, "lowest_sound_speed_in_any_direction_in_km/s": 2.72, "acoustic_impedance_of_a_polycrystal_in_MRayl": 47.3, "Debye_temperature_from_the_elastic_constants_in_K": 415, "least_lattice_thermal_conductivity_at_300_K_by_Cahill's_model_in_W/(m_K)": 1.02, "lattice_thermal_conductivity_at_300_K_by_Slack's_formula_in_W/(m_K)": null}, "structure": {"cell": {"a": 7.278, "c": 10.322}, "sites": [["Cd", "8i", 0.2391, 0, 0.8635], ["Re", "8i", 0.2508, 0, 0.3758], ["O", "2a", 0, 0, 0], ["O", "2c", 0, 0.5, 0.25], ["O", "4e", 0, 0, 0.2942], ["O", "4f", 0, 0.5, 0.5805], ["O", "8g", 0.3198, 0.3198, 0], ["O", "8h", 0.2995, 0.7995, 0.25]], "relaxed_in": "revPBE+D3", "starting_structure": "a measured one from the Crystallography Open Database"}, "notes_on_the_results": {"notes": ["Sound, from the elastic constants by the DFT code's revPBE+D3: in a polycrystal 5.49 km/s lengthwise and 2.89 in shear, from a bulk modulus of 163 GPa, a shear modulus of 72.1 GPa and a density of 8.62 g/cm³. Its acoustic impedance is 47.3 MRayl.", "The three waves' speeds in km/s are 5.46, 3.02 and 2.78 along a; 5.43, 3.02 and 3.02 along c. Over all directions they range from 2.72 to 5.57.", "Debye temperature: 415 K, from a mean speed of 3.23 km/s, which is over the single crystal's directions and weights the slowest waves most.", "Cahill's model gives 1.02 W/(m K) at 300 K for the conductivity that its lattice would have as a glass, which is roughly the least that it could have.", "In revPBE+D3 it is a metal, whose electrons carry and scatter heat, so Slack's estimate is left out."]}, "run_times": {"this_calculation": ["revPBE+D3 relaxation in a fixed cell for the elastic constants, 8 runs (44 atoms, 700 k-points, spin-polarised): from 20 min (8 steps) to 3.2 h (13 steps) on 32 vCPUs, summing to 10 h."]}}